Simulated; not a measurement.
{"formula": "Ca3(AsO4)2", "space_group": "R-3m", "property": "relaxed structure and formation energy", "method": {"name": "r²SCAN", "program": "dft", "known_error": "On oxides and halides in our tests, it missed measured formation enthalpies by 0.07 eV per atom and volumes by 1% on average. Its competing phases and elements may have used any of our builds. Put on one zero, their energies agreed within 0.13 meV per atom in nine of ten, but about one magnetic run in fifty ended in another state."}, "notes": ["A learned potential took the relaxation's first steps, and DFT finished it. No distortion of lower symmetry was looked for, except any that an order of spins or orbitals brings, so the crystal may be unstable against one.", "The hull is built from a list of measured and predicted phases of these elements, in the same method. Most of those were relaxed by a learned potential and then loosely by DFT, which in a few left the potential's cell as it was.", "A label such as Ca1 counts that element's sites, in the structure's order.", "The formation energy is relative to fcc Ca, black As (not its usual form) and O₂ molecules.", "The gap in r²SCAN is typically 20 to 30% too narrow, by our tests."], "values": {"formation_energy_eV_per_atom": -2.472, "energy_above_hull_meV_per_atom": 24, "cohesive_energy_eV_per_atom": 5.14, "band_gap_eV": 5.03, "gap_is_direct": true, "least_direct_gap_eV": 5.03, "density_g_per_cm3": 4.05, "volume_Å3_per_atom": 12.54, "magnetic_order": "none", "dimensions_of_bonding": 3, "is_polar": false, "nearest_neighbours_Å": {"As–O": 1.67, "Ca–O": 2.21}, "neighbours": {"Ca1": "12 O (6 at 2.45 and 6 at 3.18 Å) [distorted CaO₁₂ icosahedron]", "Ca2": "10 O (1 at 2.21, 3 at 2.42 and 6 at 2.82 Å)", "As": "4 O (1 at 1.67 and 3 at 1.69 Å) [AsO₄ tetrahedron]", "O1": "1 As at 1.67 Å and 4 Ca (1 at 2.21 and 3 at 3.18 Å)", "O2": "1 As at 1.69 Å and 4 Ca (1 at 2.42, 1 at 2.45 and 2 at 2.82 Å)"}, "shortest_distances_of_other_pairs_Å": {"Ca–As": 3.38, "Ca–Ca": 3.38}, "lowest_mixture_of_other_formulas": [{"formula": "Ca2As2O7", "space_group": "P-1", "share_of_atoms": 0.846, "formation_energy_eV_per_atom": -2.277, "structure_is_by_analogy": true}, {"formula": "CaO", "space_group": "Fm-3m", "share_of_atoms": 0.154, "formation_energy_eV_per_atom": -3.219, "structure_is_from": "the Materials Project"}], "energy_above_that_mixture_meV_per_atom": -50}, "measured": ["Measured on Ca3(AsO4)2 (R3c): density 3.62 g/cm³ (293 K).", "Measured on Ca3(AsO4)2 (phase not stated): density 3.62 g/cm³ (described as amorphous powder).", "Measured on Ca3(AsO4)2 (R3c): formation enthalpy -3330.5 kJ/mol (298 K).", "Measured on Ca3(AsO4)2 (R3c): formation enthalpy -3298.7 kJ/mol, or -2.6299 eV/atom (single crystal, 298 K)."], "structure": {"cell": {"a": 5.479, "c": 18.813}, "sites": [["Ca", "3a", 0, 0, 0], ["Ca", "6c", 0, 0, 0.1986], ["As", "6c", 0, 0, 0.4044], ["O", "6c", 0, 0, 0.3158], ["O", "18h", 0.1649, 0.8351, 0.1003]], "relaxed_in": "r²SCAN", "before_relaxation": {"source": "a guess, made by putting other elements into another crystal's structure, and relaxing or resizing it with learned potentials", "space_group": "R-3m", "cell": {"a": 5.494, "c": 18.765}, "sites": [["Ca", "3a", 0, 0, 0], ["Ca", "6c", 0, 0, 0.1981], ["As", "6c", 0, 0, 0.4045], ["O", "6c", 0, 0, 0.3156], ["O", "18h", 0.1651, 0.8349, 0.1005]]}}, "notes_on_the_results": {"notes": ["Through its 12 O, Ca1 shares faces with 8 Ca, and edges with 6 Ca and 6 As. Through its 10 O, Ca2 shares faces with 7 Ca, edges with 3 As, and corners with 6 Ca and 4 As. Through its 4 O, As shares edges with 6 Ca, and corners with 4 Ca.", "The crystal lies 24 meV per atom above another structure of this formula, one from the Materials Project in space group R3. That structure has a formation energy of −2.496 eV per atom and 13.9 Å³ per atom, and is listed with 91 atoms in its primitive cell. On its own mesh of k-points, that structure's gap is 4.7 eV in r²SCAN.", "The relaxed crystal is itself among the listed phases, one built by analogy with a form of Sr₃As₂O₈.", "No moments survive from a start with parallel spins.", "The band gap is direct, at Γ."]}, "run_times": {"relaxation_and_ground_state": ["The learned potential PET-MAD, first guess at the structure, which DFT may not use (13 atoms): 19 s on 4 vCPUs (Intel Xeon).", "r²SCAN single point, 2 runs (13 atoms): 8 s (245 k-points) and 9 s (108 k-points, spin-polarised) on 4 vCPUs (AMD EPYC).", "r²SCAN relaxation (13 atoms, 108 k-points, 5 steps): 8 s on 4 vCPUs (AMD EPYC).", "r²SCAN single point with band energies, 2 runs (13 atoms, 108 k-points): 6 s (bands at 3 k-points) and 10 s (bands at 50 k-points) on 4 vCPUs (AMD EPYC).", "Together these used 4.0 vCPU-minutes."]}}